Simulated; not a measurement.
{"formula": "BaZn2As2", "space_group": "Pnma", "property": "surface energy and band edges", "of": {"face": "(1 0 1)", "terminations": ["Ba (out of BaZn), with Zn at 0.68 Å beneath it as cut", "As, with Zn (out of BaZn) at 0.30 Å and BaZn at 1.33 Å beneath it as cut"]}, "method": {"name": "r²SCAN on a slab", "program": "dft"}, "notes": ["The cut isn't flat, but goes round some atoms.", "The cut breaks 11.1 Ba–As (3.28 to 3.60 Å) and 6.4 Zn–As (2.52 to 2.62 Å) bonds per nm², for the two new faces together.", "The slab's two sides differ, so its energy and stress are their means, and any pair of numbers is in the order of the terminations.", "The slab is bare and stoichiometric. A learned potential (PET-OMat) chose its cut."], "caution": "Some of these results are doubtful; see the notes after them.", "values": {"mean_surface_energy_J_per_m2": null, "ionisation_energy_eV": null, "electron_affinity_eV": null}, "structure": {"cell": {"a": 10.032, "b": 4.246, "c": 10.874}, "sites": [["Ba", "4c", 0.247, 0.25, 0.3262], ["Zn", "4c", 0.048, 0.25, 0.6172], ["Zn", "4c", 0.099, 0.25, 0.0505], ["As", "4c", 0.3504, 0.25, 0.0399], ["As", "4c", 0.4788, 0.25, 0.6595]], "relaxed_in": "r²SCAN", "starting_structure": "a measured one from the Crystallography Open Database", "slab": {"atoms": 60, "thickness_A": 22.1, "surface_cell": {"a": 4.25, "b": 14.8, "gamma": 90.0}}}, "ground_state": {"method": "r²SCAN", "program": "dft", "energy_above_hull_meV_per_atom": 0, "magnetic_order": "none"}, "notes_on_the_results": {"notes": ["As cut, the slab seems to have an electric field inside, from a polar cut or from charge that passes between its sides, and it wasn't relaxed. Another termination of this face needn't have one. Such a field tilts a slab's levels, and makes its energy depend on its thickness. So its figures are unreliable, and none is given as a value.", "The remaining notes are on the crystal's structure and ground state.", "Learned potentials relaxed some other structures of this formula and put them higher, and DFT didn't calculate them, so one may still be lower.", "At its size, the gap in r²SCAN is typically 20 to 40% too narrow, by our tests, and can be under half the real one."], "on_the_method": {"known_error": "None applies, since it gives no value."}}, "run_times": {"this_property": ["The learned potential PET-OMat, first guess at the structure, which DFT may not use (20 atoms): 11 s on 4 vCPUs (AMD EPYC).", "The learned potential PET-OMat, screening and relaxations of candidate slabs, 4 runs (at most 128 atoms): from 37 s (1 face) to 6.5 min (12 faces) on 16 vCPUs (AMD EPYC), summing to 11 min.", "r²SCAN relaxation in a fixed cell, 2 runs (20 atoms, 18 k-points, cell with vacuum, 5 steps): 48 to 65 s each on 4 vCPUs.", "r²SCAN single point, 4 runs (20 atoms): from 19 s (84 k-points) to 96 s (468 k-points) on 4 vCPUs, summing to 3.3 min.", "r²SCAN relaxation in a fixed cell, 6 runs (cell with vacuum): from 34 s (40 atoms, 18 k-points, 5 steps) to 2.2 min (60 atoms, 12 k-points, 6 steps) on 16 vCPUs (AMD EPYC), summing to 7.0 min.", "r²SCAN single point, 14 runs: from 17 s (40 atoms, 21 k-points, cell with vacuum) to 18 min (120 atoms, 49 k-points, cell with vacuum) on 16 vCPUs, summing to 37 min.", "r²SCAN single point, 5 runs: from 21 s (20 atoms, 8 k-points, cell with vacuum) to 50 s (40 atoms, 8 k-points, cell with vacuum) on 4 vCPUs (AMD EPYC), summing to 2.7 min.", "r²SCAN single point with band energies, 4 runs (bands at 21 k-points, cell with vacuum): from 44 s (40 atoms, 21 k-points) to 2.9 min (60 atoms, 14 k-points) on 16 vCPUs (AMD EPYC), summing to 7.0 min.", "r²SCAN single point with band energies, 2 runs (20 atoms, bands at 1 k-point): 23 s (32 k-points) and 27 s (63 k-points) on 4 vCPUs (AMD EPYC).", "HSE06 single point (20 atoms, 32 k-points): 18 s on 32 vCPUs (AMD EPYC).", "HSE06 single point, 4 runs (8 k-points, cell with vacuum): from 49 s (20 atoms) to 3.4 min (40 atoms) on 16 vCPUs (AMD EPYC), summing to 7.0 min.", "Together these used 19 vCPU-hours.", "These runs were for 6 cuts of its faces together."]}}